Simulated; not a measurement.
{"formula": "K3MgCl5", "space_group": "I4/mcm", "property": "spin–orbit splittings at the band edges", "method": {"name": "r²SCAN with spin–orbit coupling", "program": "dft", "known_error": "In our tests on 11 semiconductors with no atom heavier than tellurium, r²SCAN's split-off energies were typically 5% under the measured ones (in Carrier and Wei, arXiv:cond-mat/0403409), while its gaps are usually too narrow, and its spin splittings have had only one test against measurement (Sakano et al., arXiv:1205.3005)."}, "notes": ["The bands, and so the gap, were made self-consistent with spin–orbit coupling, with no atom moved.", "The crystal has an inversion, which with time reversal keeps every level twofold, so no band's spins are split.", "Coordinates of k are in the reciprocal axes of the conventional cell.", "The remaining notes are on the crystal's structure and ground state.", "The gap of a halide in r²SCAN+rVV10 is typically 25 to 35% too narrow, by our tests."], "values": {"r²SCAN_gap_without_the_coupling_eV": 5.19, "r²SCAN_gap_with_the_coupling_eV": 5.19, "valence_top_at": "zone-boundary point k = (0, 0, 1)", "conduction_bottom_at": "Γ", "valence_spin_splitting_meV": 0, "valence_spin_splitting_coefficient_α_eV_Å": 0, "conduction_spin_splitting_meV": 0, "conduction_spin_splitting_coefficient_α_eV_Å": 0}, "structure": {"cell": {"a": 8.287, "c": 14.241}, "sites": [["K", "4a", 0, 0, 0.25], ["K", "8h", 0.1584, 0.6584, 0], ["Mg", "4b", 0, 0.5, 0.25], ["Cl", "4c", 0, 0, 0], ["Cl", "16l", 0.1538, 0.6538, 0.3514]], "relaxed_in": "r²SCAN+rVV10", "starting_structure": "a calculated one from the Alexandria database"}, "ground_state": {"method": "r²SCAN+rVV10", "program": "dft", "energy_above_hull_meV_per_atom": 39, "magnetic_order": "none"}, "notes_on_the_results": {"notes": ["Without the coupling, neither edge is a threefold level that lies clear of the other bands, so no split-off energy is given."]}, "run_times": {"this_property": ["r²SCAN single point, 2 runs (18 atoms): 7 s (3×3×3 k-mesh) and 22 s (75 k-points) on 4 vCPUs.", "r²SCAN single point with band energies (18 atoms, 3×3×3 k-mesh, bands at 37 k-points): 6 s on 16 vCPUs (Intel Xeon).", "r²SCAN single point with band energies, 2 runs (18 atoms, 3×3×3 k-mesh): 19 s (bands at 6 k-points) and 22 s (bands at 12 k-points) on 4 vCPUs (Intel Xeon).", "r²SCAN+SOC single point with band energies (18 atoms, 3×3×3 k-mesh, with a search for the band edges over many further k-points): 16 s on 16 vCPUs (Intel Xeon).", "Together these used 11 vCPU-minutes."]}}